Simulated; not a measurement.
{"step": "SiHCl3* → SiHCl2* + Cl*", "face": "δ-Ni₂Si(100)", "about": "Part of a network of reactions for the thermal atomic layer deposition of Ni2Si on itself. The slab was cut from the crystal at rev-vdW-DF2's lattice (a = 5.016, b = 3.715, c = 7.040 Å), and is 6.9 Å thick, with its lowest 44% of atoms held and Ni outermost. In rev-vdW-DF2 it had the lowest surface energy, by only 1 to 3%, of 57 endings of 9 low-index faces that aren't polar, each in its smallest cell, at chemical potentials midway between those of the film's equilibria with its two neighbouring solids. In rev-vdW-DF2's tests of this slab with Cl, CO and an adatom, a finer k-mesh than the energies' moved an energy of adsorption by up to 0.007 eV (0.5%), a wider cell (where the site was the same) by 0.009 eV (0.7%), and more held layers by 0.07 eV (5.0%), where the percentages are of those energies' mean size. The film is taken to be this form of the crystal, though it may grow in another, or be amorphous.", "method": "Plane-wave PAW DFT in our DFT code. rev-vdW-DF2 made the structures and vibrations, from starts that learned potentials proposed, and r²SCAN+rVV10, optB88-vdW and RPBE are single points on those structures. optB88-vdW is close kin to rev-vdW-DF2, so their agreement shows little, and RPBE has no dispersion, so it binds large fragments too weakly. A star marks what is adsorbed. Each fragment is alone in its cell on a clean face, where a film that grows is crowded and rough. Energies are electronic, with no zero-point energy unless they say so. The slab is Ni48Si24, with its lowest 32 atoms held, in a cell of 1.05 nm² by 22.5 Å, with a dipole correction. Its k-mesh is 2×2 shifted for structures and 3×3 for energies, which are extrapolated from a Gaussian smearing of 0.2 eV. Each energy had a search for lower electronic states. rev-vdW-DF2's also tested for a magnet, and the other methods have spin only where it found one. Wavenumbers are with the slab held still, so by the reduced mass the stretch of a bond to one of its atoms is too low, by up to about half where that atom is much the lighter. Reactants and products are each at their lowest found, and apart, from runs that aren't among those timed here. For a metal complex that any cycle doses, a whole silane, H2, O2, O3 and N2O, that is only among the forms in which it lands from the gas. Free molecules and solids were relaxed in rev-vdW-DF2 too, in cells and meshes of their own, and each method has one cutoff for them and the slab. Atoms count as bonded within 1.22 times the sum of their covalent radii plus 0.1 Å, and hollows of different stacking aren't told apart.", "search": "The learned potential PET-MAD began 18 scans and 40 guesses with the bonds half made, and refined the lowest, which it also tried at 24 other places. Another learned potential climbed from 32 copies of the lowest tops. DFT tried 2 of the lowest paths, and a lower one may exist. Moves between sites and conformers are taken to be faster than the step. One calculator jumped between all these structures, which is the likely cause of any warning on its trajectory's energy.", "known_errors": ["Against 15 barriers of small molecules on Ru, Rh, Ir and NiAl, derived from measurements (three are those of functionals that match molecular beams, one of them RPBE), the mean absolute error was 0.41 eV (46% of the mean size) in rev-vdW-DF2, 0.50 (55%) in r²SCAN+rVV10, 0.35 (39%) in optB88-vdW and 0.16 (18%) in RPBE. On average rev-vdW-DF2 put the 7 from the gas 0.56 eV (77%) too low, the 5 splittings on the surface 0.29 eV (31%) too low and the 3 recombinations 0.28 eV (22%) too high. In rev-vdW-DF2, 29 differences between them of over 0.2 eV (0.87 on average) were 58% off, and 86% had the right sign. So rev-vdW-DF2 missed our pass mark (0.2 eV and 25%, with differences under 50% off and 85% right in sign). RPBE met it. Trends between faces are barely tested. No measured case had a halogen, a precursor or a large ligand, or was on Mo or a silicide.", "A random 162 steps were searched again on PET-MAD alone, about three times as hard and from another seed. In rev-vdW-DF2 its top was over 0.1 eV lower (about 14% of a typical barrier) in 24, and that much higher in 11. Only 10 of the lower ones were converged saddles that lead to the products, and those were at most 0.5 eV lower.", "As a test of the program alone, VASP made r²SCAN+rVV10 single points on the same structures for 1099 steps of smaller fragments without spin. Its barriers differed from our DFT code's by a mean 0.004 eV (0.6% of their mean size), and by at most 0.03."], "outcome": "The top is a saddle that was converged on DFT's forces, with a negative curvature along its mode. DFT relaxations from its two sides gave the structures before and after it. Those could stop at 0.05 eV/Å, so either may be a shelf and no true minimum.", "top_above_the_reactants_eV": {"rev-vdW-DF2": 0.26, "r²SCAN+rVV10": 0.28, "optB88-vdW": 0.28, "RPBE": 0.3, "range": "0.04 eV, 14% of their mean size (0.02 eV without RPBE)"}, "top_above_the_free_molecule_eV": {"rev-vdW-DF2": -1.31, "r²SCAN+rVV10": -1.53, "optB88-vdW": -1.24, "RPBE": -0.32, "range": "1.21 eV, 110% of their mean size (0.29 eV without RPBE)", "signs": "agree"}, "reaction_energy_eV": {"rev-vdW-DF2": -0.68, "r²SCAN+rVV10": -0.83, "optB88-vdW": -0.53, "RPBE": -0.44, "range": "0.39 eV, 63% of their mean size (0.30 eV without RPBE)", "signs": "agree"}, "rates": {"about": "By transition-state theory, at kT/h over the highest in free energy of the top and the two sides, with no tunnelling, diffusion or count of equivalent paths. Where two fragments meet, a constant is per site, and is to be multiplied by both coverages. The adsorbate's atoms vibrate harmonically on a rigid slab, with imaginary modes and those under 50 cm⁻¹ raised to that, which understates the entropy of what is loosely bound.", "°C": [200, 300, 400], "forward": {"rev-vdW-DF2_zero_point_change_to_the_top_eV": 0.0, "rev-vdW-DF2_prefactor_over_the_top_at_300_°C_per_s": "2.1e+12", "log10_rate_constant_per_s": {"rev-vdW-DF2": [9.6, 10.1, 10.4], "r²SCAN+rVV10": [9.4, 9.9, 10.3], "optB88-vdW": [9.4, 9.9, 10.3], "RPBE": [9.1, 9.7, 10.1], "range": [0.5, 0.4, 0.3], "range_without_RPBE": [0.2, 0.2, 0.1]}}, "backward": {"rev-vdW-DF2_zero_point_change_to_the_top_eV": -0.01, "rev-vdW-DF2_prefactor_over_the_top_at_300_°C_per_s": "4.0e+12", "log10_rate_constant_per_s": {"rev-vdW-DF2": [2.7, 4.5, 5.7], "r²SCAN+rVV10": [0.9, 2.9, 4.4], "optB88-vdW": [4.1, 5.6, 6.6], "RPBE": [4.8, 6.2, 7.1], "range": [3.9, 3.3, 2.7], "range_without_RPBE": [3.2, 2.7, 2.2]}}, "from_the_gas": {"about": "Of an ideal gas that is trapped at every collision, and then either leaves or takes this step, on 15 sites a nm².", "collisions_per_site_and_s_at_10_Pa": [6900.0, 6300.0, 5800.0], "log10_chance_per_collision": {"rev-vdW-DF2": [0.0, 0.0, 0.0], "r²SCAN+rVV10": [0.0, 0.0, 0.0], "optB88-vdW": [0.0, 0.0, 0.0], "RPBE": [-1.3, -1.7, -2.0], "range": [1.3, 1.7, 2.0], "range_without_RPBE": [0.0, 0.0, 0.0]}}}, "in_rev-vdW-DF2": {"apart": {"SiHCl3*": "Cl to 1 Ni; Si to 1 Ni; H to 1 Ni", "Cl*": "Cl to 2 Ni", "SiHCl2*": "Si to 3 Ni; H to 1 Ni; Cl to 1 Ni"}, "along_the_path": {"before": {"eV_against_the_top_on_the_structures_mesh": -0.25, "parting_Si2–Cl4_Å": 2.22, "bonded": "Si to 1 Ni; H to 1 Ni; Cl to 1 Ni"}, "top": {"eV_against_the_top_on_the_structures_mesh": 0.0, "parting_Si2–Cl4_Å": 2.37, "bonded": "Si to 2 Ni; H to 1 Ni; Cl to 1 Ni"}, "after": {"eV_against_the_top_on_the_structures_mesh": -0.55, "parting_Si2–Cl4_Å": 3.65, "bonded": "Si to 2 Ni and 1 Si; H to 1 Ni; Cl to 2 Ni"}}, "at_the_top": {"bonds_to_the_slab_Å": {"Si2–Ni(s)": [2.27, 2.5], "H3–Ni(s)": [1.5], "Cl4–Ni(s)": [2.2]}, "own_bonds_Å": {"Cl1–Si2": 2.08, "Si2–H3": 1.89, "Si2–Cl4": 2.37, "Si2–Cl5": 2.08}, "bader_charge_e": -0.27, "bader_charges_e": {"Cl1": -0.72, "Si2": 1.96, "H3": -0.23, "Cl4": -0.55, "Cl5": -0.72}, "work_function_eV": {"clean": 4.95, "with_it": 5.58}, "d_band_centre_of_the_bonded_atoms_when_clean_eV": -1.33, "largest_move_of_a_slab_atom_Å": 0.37, "wavenumbers_cm-1": "15i 21 42 99 115 159 170 219 235 293 463 479 527 624 1864", "structure_Å": "Cl1 0.00 0.00 3.03; Si2 -1.40 -0.96 1.83; H3 -0.05 -2.24 1.49; Cl4 -3.01 0.72 2.27; Cl5 -2.45 -2.39 2.92; Ni(s) -2.69 0.33 0.12; Ni(s) -0.34 -1.90 0.05"}}, "doubts": ["Some of these results are doubtful; see the notes after them."], "notes_on_the_results": {"doubts": ["On PET-MAD the molecule broke as it landed in 28 of 112 tries, so it probably also has a faster way to split than this one."]}, "run_times": ["a search for a fragment's poses with the learned potential PET-MAD (77 atoms): 508 s on 16 vCPUs (AMD EPYC).", "a search for a step's saddles with the learned potential PET-MAD (77 atoms): 1,104 s on 16 vCPUs (AMD EPYC).", "rev-vdW-DF2 search for a saddle and its ends in our DFT code, with the learned potential PET-MAD choosing the steps, 2 runs (77 atoms): 351 to 671 s each on 16 vCPUs (AMD EPYC).", "rev-vdW-DF2 relaxation of a slab in our DFT code (72 atoms): 23 s on 16 vCPUs (AMD EPYC).", "rev-vdW-DF2 single point on a slab in our DFT code, with a search for lower electronic states, 3 runs (72 to 77 atoms): 21 to 200 s each on 16 vCPUs (AMD EPYC).", "r²SCAN+rVV10 single point on a slab in our DFT code, with a search for lower electronic states, 2 runs (72 to 77 atoms): 89 to 96 s each on 16 vCPUs (AMD EPYC).", "optB88-vdW single point on a slab in our DFT code, with a search for lower electronic states, 2 runs (72 to 77 atoms): 32 to 66 s each on 16 vCPUs (AMD EPYC).", "RPBE single point on a slab in our DFT code, with a search for lower electronic states, 2 runs (72 to 77 atoms): 26 to 33 s each on 16 vCPUs (AMD EPYC).", "searches for saddles and their ends with a learned potential, and not DFT (77 atoms): 25 s on one shared H100.", "rev-vdW-DF2 force constants of an adsorbate by finite differences in our DFT code (77 atoms): 293 s on 16 vCPUs (AMD EPYC)."]}